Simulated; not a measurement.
{"material": "amorphous Si₈₁Sr₁₉ oxynitride with 56% N", "nominal_atomic_percent": {"N": 32.8, "O": 25.77, "Si": 33.55, "Sr": 7.87}, "how_its_cells_were_made": "The learned potential PET-MAD-S 1.6 cooled 6 melts of about 100 atoms (starting temperature 3700 to 4300 K) at 80 to 94 K/ps, with its pressure corrected to DFT's, to 45% of their starting temperature, and then to 300 K in a few ps. VASP, in r²SCAN+rVV10 without spin, then relaxed each glass's atoms and volume at 0 K. Springs kept the hot anions from pairing. So fast a quench leaves more disorder than a real glass has, and the composition may really crystallise or unmix.", "cell": "Number 5 of 6. One cell's values scatter about the glass's.", "atoms_in_the_cell": {"N": 32, "O": 25, "Si": 33, "Sr": 7}, "structure": {"method": "A learned potential's quench, last relaxed in r²SCAN+rVV10 by our DFT code.", "cubic_cell_side_angstrom": 10.756, "positions_angstrom": {"N": [[1.63, 4.07, 7.04], [8.22, 6.62, 8.99], [9.75, 9.06, 4.65], [0.62, 8.26, 10.4], [5.06, 7.09, 2.34], [3.21, 10.52, 6.1], [9.07, 9.05, 1.69], [0.1, 2.92, 5.23], [9.04, 5.15, 0.65], [3.0, 7.74, 5.57], [7.32, 8.04, 3.74], [5.55, 6.23, 5.02], [10.18, 8.53, 7.68], [5.8, 2.33, 9.11], [3.6, 5.52, 6.84], [7.89, 2.37, 6.87], [0.91, 1.18, 7.39], [9.55, 6.55, 3.01], [4.88, 8.2, 7.1], [1.51, 6.6, 8.75], [6.09, 9.4, 1.16], [2.37, 10.65, 3.46], [7.92, 3.97, 9.19], [5.64, 5.97, 9.74], [8.19, 4.7, 5.16], [7.77, 0.88, 0.89], [2.17, 9.3, 8.03], [4.88, 9.5, 3.83], [1.01, 5.69, 1.04], [1.63, 7.76, 3.16], [6.08, 3.44, 5.05], [5.31, 10.5, 8.22]], "O": [[7.12, 5.47, 2.92], [3.19, 1.11, 8.71], [8.54, 2.09, 4.22], [3.13, 4.51, 9.32], [4.47, 2.08, 6.79], [3.21, 6.6, 0.0], [8.43, 1.26, 9.02], [6.69, 9.99, 5.79], [3.39, 3.46, 4.87], [6.53, 5.21, 7.28], [0.41, 6.96, 5.71], [10.65, 4.23, 9.21], [4.37, 4.23, 0.79], [3.4, 9.09, 1.52], [2.02, 5.5, 4.55], [7.36, 10.59, 3.29], [10.11, 10.68, 10.46], [7.53, 9.07, 7.96], [0.09, 1.58, 2.86], [4.59, 1.32, 4.25], [2.3, 1.72, 1.34], [9.72, 4.05, 3.03], [8.62, 7.21, 6.38], [0.93, 10.06, 1.66], [9.76, 2.54, 0.06]], "Si": [[8.96, 1.13, 10.56], [9.99, 8.05, 5.93], [2.31, 0.27, 7.55], [10.46, 9.4, 0.66], [6.99, 5.43, 8.86], [6.52, 4.99, 5.69], [8.61, 5.21, 3.59], [4.69, 2.55, 5.29], [1.51, 6.68, 10.56], [10.05, 2.61, 3.82], [0.87, 8.26, 8.62], [10.23, 5.66, 1.63], [6.19, 6.74, 3.49], [2.66, 4.6, 5.74], [6.1, 9.47, 7.25], [6.57, 9.54, 4.23], [8.56, 7.81, 7.95], [4.83, 1.33, 8.23], [4.9, 8.77, 2.21], [1.69, 7.14, 4.67], [4.4, 6.86, 6.12], [2.42, 5.28, 8.08], [9.05, 8.24, 3.32], [9.35, 4.06, 10.18], [2.12, 9.18, 2.57], [7.71, 2.94, 5.35], [7.38, 2.48, 8.49], [3.76, 10.69, 4.45], [1.47, 0.88, 2.37], [3.3, 8.94, 6.72], [0.9, 2.6, 6.57], [7.52, 10.21, 1.67], [4.26, 5.27, 10.33]], "Sr": [[9.74, 5.01, 7.18], [7.35, 6.97, 0.69], [3.14, 5.49, 2.39], [1.51, 2.61, 10.02], [4.5, 8.69, 9.87], [5.49, 2.06, 0.82], [9.18, 0.27, 6.71]]}}, "density": {"method": "The volume that VASP's r²SCAN+rVV10 gave after the learned potential's quench.", "known_error": "It was 4% from the measured density (root mean square) in 45 oxide glasses and dense films.", "g_per_cm3": 3.19}, "thermal_conductivity": {"method": "Calculated by the harmonic theory of Allen and Feldman, in r²SCAN+rVV10 without spin, by our plane-wave PAW DFT code. That relaxed the cell's atoms again at its volume, to 0.003 eV/Å, and found its force constants by perturbation theory, at 500 eV and Γ. They were interpolated to 4×4×4 wavevectors, with the long-ranged forces of the Born charges. A mode's diffusivity sums its couplings to the others by the heat flux, and we gave that sum's delta function a Gaussian's standard deviation of 1.6 meV, which is four spacings of the lower half of the modes. The modes have Bose–Einstein statistics, and the structure is frozen at every temperature. Anharmonicity, the long free paths of sound waves, any electrons' heat and a film's interfaces are left out.", "known_error": "It usually reads low, and it failed its check on films. For about 55 bulk oxide glasses at room temperature, it gave a median 0.8 of the measured value, and 0.65 to 1.1 for eight in ten. About a quarter of those were measured as diffusivities, which we multiplied by our own heat capacities. For 19 oxide and nitride films the median was 0.8 too, but that range was 0.5 to 1.6, and it predicted the changes between one laboratory's films no better than assuming none. In–Zn and In–Ga–Zn oxides read 0.45 to 0.75, and no oxide of Hf or Zr could be checked. Other temperatures are nearly unchecked, and the cold values can be much lower still, as Si₃N₄'s was at 100 K.", "at_300_k_w_per_m_k": 0.921, "along_x_y_and_z_at_300_k_w_per_m_k": [0.961, 1.0, 0.803], "by_temperature_w_per_m_k": {"100 K": 0.383, "150 K": 0.58, "200 K": 0.728, "250 K": 0.838, "300 K": 0.921, "400 K": 1.03, "500 K": 1.1, "600 K": 1.15}}, "dielectric_response": {"method": "Perturbation theory in r²SCAN+rVV10 by our DFT code, on a shifted 2×2×2 mesh, with the ions' part from the harmonic modes at Γ. One soft mode can dominate that part in a cell.", "known_error": "These weren't themselves checked against measurements. In 356 oxide cells both constants were a median 2% above those of a method in VASP, whose static constant erred by about 25% against measured oxides. That one was 1.6 to 1.8 times too high for five of nine films with much La or Zr, and only 0.4 to 0.6 of the four highest measured constants, those of Nb₂O₅, SrTa₂O₆, LaLuO₃ and a bismuth borate.", "electronic_dielectric_constant": 3.32, "static_dielectric_constant": 9.71, "mean_born_charges_e": {"N": -2.26, "O": -1.94, "Si": 3.14, "Sr": 2.49}}, "run_times": ["r²SCAN+rVV10 relaxation, perturbation theory with a field and Allen–Feldman sums in our DFT code (97 atoms): 381 s on 16 vCPUs (AMD EPYC)."]}